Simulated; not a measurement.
{"formula": "Ba3SrCa2W2O12", "space_group": "P1", "property": "electronic permittivity and Born charges", "method": {"name": "HSE06 perturbation theory, with the ions held, on the structure from r²SCAN", "program": "dft", "known_error": "In our tests of HSE06 on 19 crystals without moments, the electronic permittivity was typically 2% from the measured one, and at worst 35% too low."}, "notes": ["The indices and the reflectance, at normal incidence, hold well below the gap and above the vibrations, and the polarisability is by Clausius and Mossotti's relation. A single permittivity is a mean over directions, and the single index and the reflectance follow from the mean electronic permittivity. The principal indices are listed lowest first, and the birefringence is their spread.", "Tensors have x along a and y in the plane of a and b, and a Born tensor is that of the atom at its site's listed position, with a row for each direction of the field. An element's sites are numbered in the structure's order.", "The structure's stability wasn't tested in HSE06.", "The values leave out spin–orbit coupling.", "The remaining notes are on the crystal's structure and ground state.", "In a wide-gap oxide of Ti, V, Nb, Ta, Mo or W, the gap in r²SCAN is typically 0 to 15% below the measured edge of absorption, by our tests."], "caution": "Some of these results are doubtful; see the notes after them.", "values": {"electronic_permittivity": 3.93, "refractive_index": 1.98, "principal_refractive_indices": [1.98, 1.981, 1.987], "birefringence": 0.007, "reflectance_below_the_gap": 0.109, "electronic_polarisability_Å3_per_formula_unit": 34.5, "electronic_permittivity_tensor": [[3.93, -0.01, 0], [-0.01, 3.94, -0.01], [0, -0.01, 3.92]], "born_charges_e": [{"site": "Ba1", "mean": 2.73, "tensor": [[2.7, 0.02, 0], [-0.1, 2.79, -0.05], [-0.04, 0, 2.71]]}, {"site": "Ba2", "mean": 2.73, "tensor": [[2.73, 0.01, 0.02], [-0.09, 2.78, -0.07], [-0.04, 0, 2.66]]}, {"site": "Ba3", "mean": 2.72, "tensor": [[2.7, 0.03, 0], [-0.09, 2.82, -0.06], [-0.03, -0.02, 2.65]]}, {"site": "Sr", "mean": 2.57, "tensor": [[2.54, 0.06, 0.04], [-0.14, 2.56, -0.07], [-0.02, -0.01, 2.6]]}, {"site": "Ca1", "mean": 3.03, "tensor": [[3.02, -0.2, -0.08], [0.21, 3.07, 0.07], [0.06, -0.06, 3.0]]}, {"site": "Ca2", "mean": 3.04, "tensor": [[3.03, -0.15, -0.08], [0.15, 3.1, 0.07], [0.07, -0.06, 2.99]]}, {"site": "W1", "mean": 7.02, "tensor": [[7.02, -0.13, 0.03], [0.09, 6.88, 0.05], [0.1, -0.03, 7.18]]}, {"site": "W2", "mean": 6.98, "tensor": [[7.05, -0.13, -0.02], [0.1, 6.99, 0.07], [0.08, -0.04, 6.9]]}, {"site": "O1", "mean": -2.57, "tensor": [[-1.87, 0.25, -0.13], [0.14, -3.11, 1.11], [-0.14, 1.18, -2.73]]}, {"site": "O2", "mean": -2.58, "tensor": [[-2.53, -0.64, -0.83], [-0.74, -2.59, -0.8], [-0.9, -0.79, -2.62]]}, {"site": "O3", "mean": -2.55, "tensor": [[-2.44, -0.77, -0.73], [-0.78, -2.56, -0.78], [-0.78, -0.85, -2.64]]}, {"site": "O4", "mean": -2.55, "tensor": [[-1.75, 0.29, -0.15], [0.26, -3.14, 1.04], [-0.23, 1.15, -2.77]]}, {"site": "O5", "mean": -2.58, "tensor": [[-3.22, 0.64, 0.93], [0.59, -2.13, -0.39], [0.88, -0.35, -2.39]]}, {"site": "O6", "mean": -2.56, "tensor": [[-3.32, 0.6, 0.94], [0.47, -2.07, -0.3], [0.97, -0.34, -2.3]]}, {"site": "O7", "mean": -2.56, "tensor": [[-1.87, 0.15, -0.06], [0.12, -3.15, 1.16], [-0.12, 1.12, -2.68]]}, {"site": "O8", "mean": -2.57, "tensor": [[-2.65, -0.69, -0.89], [-0.72, -2.52, -0.74], [-0.86, -0.71, -2.55]]}, {"site": "O9", "mean": -2.58, "tensor": [[-2.66, -0.68, -0.81], [-0.73, -2.53, -0.71], [-0.81, -0.68, -2.56]]}, {"site": "O10", "mean": -2.58, "tensor": [[-1.86, 0.15, -0.06], [0.09, -3.19, 1.08], [-0.09, 1.08, -2.68]]}, {"site": "O11", "mean": -2.55, "tensor": [[-3.34, 0.55, 0.95], [0.54, -1.87, -0.28], [0.99, -0.25, -2.43]]}, {"site": "O12", "mean": -2.58, "tensor": [[-3.28, 0.65, 0.94], [0.61, -2.13, -0.4], [0.9, -0.35, -2.34]]}]}, "structure": {"cell": {"a": 5.899, "b": 5.933, "c": 10.186, "alpha": 73.31, "beta": 73.38, "gamma": 60.28}, "sites": [["Ba", "1a", 0, 0, 0], ["Ba", "1a", 0.2483, 0.2528, 0.2497], ["Ba", "1a", 0.5037, 0.498, 0.4997], ["Sr", "1a", 0.7371, 0.7574, 0.7556], ["Ca", "1a", 0.3742, 0.3765, 0.8724], ["Ca", "1a", 0.8753, 0.8751, 0.3777], ["W", "1a", 0.1252, 0.1252, 0.6278], ["W", "1a", 0.6261, 0.6258, 0.123], ["O", "1a", -0.0036, 0.455, 0.501], ["O", "1a", 0.0731, 0.9653, 0.5067], ["O", "1a", 0.1542, 0.3104, 0.745], ["O", "1a", 0.2762, 0.7945, 0.7516], ["O", "1a", 0.2724, 0.7233, 0.2272], ["O", "1a", 0.4852, 0.0343, 0.5312], ["O", "1a", 0.5022, 0.956, -0.0042], ["O", "1a", 0.5616, 0.4726, 1.0036], ["O", "1a", 0.6925, 0.7811, 0.2413], ["O", "1a", 0.7498, 0.2914, 0.2473], ["O", "1a", 0.7749, 0.1886, 0.7291], ["O", "1a", 0.9816, 0.5292, 0.0221]], "relaxed_in": "r²SCAN", "starting_structure": "a calculated one from the Materials Project"}, "ground_state": {"method": "r²SCAN", "program": "dft", "energy_above_hull_meV_per_atom": 8, "magnetic_order": "none"}, "notes_on_the_results": {"notes": ["Those differ slightly, which adds to the error of any difference between the runs, and can by itself fail a check.", "The field's k-mesh was a little too coarse. So HSE06's response is corrected by two thirds of the change that r²SCAN shows from that mesh to a converged one, since HSE06's electronic permittivity changed by about that share in our tests. Uncorrected, the mean electronic permittivity is 3.90."]}, "run_times": {"this_property": ["HSE06 single point (20 atoms, 12 k-points): 16 s on 16 vCPUs (AMD EPYC).", "HSE06 DFPT permittivity and Born charges with their ground state (20 atoms, 12 k-points): 7.6 min on 16 vCPUs (Intel Xeon).", "r²SCAN DFPT permittivity and Born charges with their ground state (20 atoms, 12 k-points): 30 s on 16 vCPUs (AMD EPYC).", "r²SCAN DFPT permittivity and Born charges with their ground state (20 atoms, 32 k-points, further k-points of its own for the field's response): 19 s on 16 vCPUs (AMD EPYC).", "Together these used 2.3 vCPU-hours."]}}